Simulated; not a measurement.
{"formula": "Ti4CoN2", "space_group": "Cmcm", "property": "magnetic moments under pressure", "method": {"name": "r²SCAN, from cells of slightly less and more volume with the shape and atoms relaxed, at 0 K", "program": "dft", "known_error": "In our tests of r²SCAN on three strongly magnetic metals, the net moment's fall with pressure was within 12% of the measured one in two of them, but three times too small in YFe₂, and in 29 crystals whose d ln m/d ln V was 1 or more, another meta-GGA found no magnetic order in half, and typically differed by a factor of two in the rest."}, "notes": ["The remaining notes are on the crystal's structure and ground state.", "r²SCAN can give a metal moments that are too large, or that the real one lacks, and can choose the wrong order."], "structure": {"cell": {"a": 3.002, "b": 10.154, "c": 10.747}, "sites": [["Ti", "4a", 0, 0, 0], ["Ti", "4c", 0, 0.4283, 0.25], ["Ti", "8f", 0, 0.2671, 0.61], ["Co", "4c", 0, 0.1103, 0.25], ["N", "8f", 0, 0.3656, 0.0594]], "relaxed_in": "r²SCAN", "starting_structure": "a calculated one from the Alexandria database"}, "values": {"log_moment_slope_with_log_volume": 5.26, "hydrostatic_bulk_modulus_GPa": 215}, "ground_state": {"method": "r²SCAN", "program": "dft", "energy_above_hull_meV_per_atom": 21, "magnetic_order": "antiferromagnetic"}, "notes_on_the_results": {"notes": ["With 2% less and more volume (steps of 0.02 in ln V), and the shape and atoms relaxed, in the same magnetic order, the pressure changes by +4.48 and −4.11 GPa, which is a bulk modulus of 215 GPa. Each 1% of volume changes a by 0.33%, b by 0.32% and c by 0.35%.", "The integral of the spin density's size, which is 0.16 μB per atom, changes by −10.22% when squeezed and by +10.82% when stretched, so d ln m/d ln V is 5.26."]}, "run_times": {"this_property": ["r²SCAN relaxation in a fixed cell, 6 runs (28 atoms, 288 k-points, spin-polarised): from 71 s (1 step) to 5.0 min (4 steps) on 16 vCPUs (Intel Xeon), summing to 15 min."]}}